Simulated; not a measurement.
{"fragment": "CH3", "formula": "CH3", "covered_by": "I*, 7 in the cell, or 6.2 a nm²", "face": "Mo(110)", "about": "Part of a network of reactions for the thermal atomic layer deposition of Mo on itself. The slab was cut from the crystal at rev-vdW-DF2's lattice (a = 3.149 Å), and is 6.7 Å thick, with its lowest 50% of atoms held. In rev-vdW-DF2's tests of this slab with Cl, CO and an adatom, a finer k-mesh than the energies' moved an energy of adsorption by up to 0.03 eV (1.5%), a wider cell (where the site was the same) by 0.02 eV (0.8%), and more held layers by 0.02 eV (0.9%), where the percentages are of those energies' mean size. ", "method": "Plane-wave PAW DFT in our DFT code. rev-vdW-DF2 made the structures and vibrations, from starts that learned potentials proposed, and r²SCAN+rVV10, optB88-vdW and RPBE are single points on those structures. optB88-vdW is close kin to rev-vdW-DF2, so their agreement shows little. RPBE has no dispersion, so it binds large fragments too weakly, to the slab and to each other. A star marks what is adsorbed. Energies are electronic, with no zero-point energy unless they say so. PET-MAD ran with D3 dispersion. The slab is Mo64, with its lowest 32 atoms held, in a cell of 1.12 nm² by 22.5 Å, with a dipole correction. Its k-mesh is 2×2 shifted for structures and 3×3 for energies, which are extrapolated from a Gaussian smearing of 0.2 eV. Each energy had a search for lower electronic states. rev-vdW-DF2's also tested for a magnet, and the other methods have spin only where it found one. In a bond or a structure the slab's atoms are marked (s) and the layer's (l), and z is from the slab's highest atom under the layer alone. Atoms count as bonded within 1.22 times the sum of their covalent radii plus 0.1 Å, and hollows of different stacking aren't told apart. Wavenumbers are with the slab held still, so by the reduced mass the stretch of a bond to one of its atoms is too low, by up to about half where that atom is much the lighter. The layer is held still too, so the stretch of a heavy atom's bond to one of its light atoms can be several times too low. The layer's copies are spectators, and whatever the equation names is added to them. Every structure has that same count, which stay whole on the slab but are arranged anew, and its energy is taken against the layer alone, as its own search arranged it, which needn't be the lowest way. What is added can squeeze the spectators into the rest of a small cell, which can cost more than on a wide face at this coverage. Only a metal atom that is added, bare or in a complex, may bond to spectators, and not if one of its ligands is their like. Any other bond to one counts as another species, and so as another step. Whether such a layer would form, or last at a process's temperature, isn't tested here.", "the_layer_alone_in_rev-vdW-DF2": {"copies_by_their_bonds": {"I to 3 Mo": 6, "I to 4 Mo": 1}}, "known_errors": ["Against 9 binding energies of H, O and small molecules on Ru, Rh and Ir, derived from measurements, the mean absolute error was 0.33 eV (29% of the mean size) in rev-vdW-DF2, 0.49 (43%) in r²SCAN+rVV10, 0.33 (29%) in optB88-vdW and 0.29 (25%) in RPBE. In rev-vdW-DF2, all of them were too strong. RPBE's error is mostly that of NH₃ and two alkanes, which it binds too weakly or not at all. In rev-vdW-DF2, 7 differences between them of over 0.2 eV (0.61 on average) were 25% off, and 100% had the right sign. So rev-vdW-DF2 missed our pass mark (0.2 eV and 25%, with differences under 50% off and 85% right in sign). Trends between faces are barely tested. No measured case had a halogen, a precursor or a large ligand, or was on Mo or a compound.", "That check is of clean faces. Among spectators only two values were checked, water's binding among O on Ru and CO's barrier to burning among O on Rh (with 0.44 of a layer, against the measured 0.5), and the mean absolute error was 0.18 eV (20% of the mean size) in rev-vdW-DF2, 0.33 (37%) in r²SCAN+rVV10, 0.18 (21%) in optB88-vdW and 0.27 (30%) in RPBE. These are too few for a pass.", "A lower arrangement may exist. A fragment that is no step's reactant has seldom had such a start.", "Of 161 random states and tops on covered faces, a search twice as long from another seed found one lower by over 0.1 eV for 29 (18%), by 1.12 eV at most, and only a higher one for 25. It found one for 1 of the 2 that had none.", "In 14 random cases with no spin in the narrower cells, VASP's r²SCAN+rVV10 gave the saddles' heights over their two ends within 0.008 eV of this program's on average (1.0% of their mean size), and 0.04 eV at worst."], "search": "The learned potential PET-MAD relaxed 72 starts, and then 32 changes to the lowest. Some were set aside, as it bonded to a spectator (16 starts). Another learned potential relaxed the lowest again. DFT relaxed 2 of the proposed structures.", "reaction": "CH3(g) → CH3*", "its_energy_eV": {"covered": {"rev-vdW-DF2": -2.0, "r²SCAN+rVV10": -1.88, "optB88-vdW": -1.92, "RPBE": -1.17, "range": "0.83 eV, 48% of their mean size (0.12 eV without RPBE)", "signs": "agree"}, "clean": {"rev-vdW-DF2": -2.68, "r²SCAN+rVV10": -2.65, "optB88-vdW": -2.58, "RPBE": -2.04}}, "rise_from_the_clean_face_eV": {"rev-vdW-DF2": 0.69, "r²SCAN+rVV10": 0.77, "optB88-vdW": 0.66, "RPBE": 0.87, "range": "0.21 eV, 28% of their mean size (0.11 eV without RPBE)", "signs": "agree"}, "in_rev-vdW-DF2": {"bonded": "C to 3 Mo", "bonded_on_the_clean_face": "C to 3 Mo", "bonds_to_the_slab_Å": {"C1–Mo(s)": [2.24, 2.5, 2.5]}, "own_bonds_Å": {"C1–H2": 1.12, "C1–H3": 1.11, "C1–H4": 1.11}, "bader_charge_e": -0.5, "bader_charges_e": {"C1": -0.55, "H2": 0.02, "H3": 0.01, "H4": 0.01}, "work_function_eV": {"the_layer_alone": 4.12, "with_it": 4.07}, "wavenumbers_cm-1": "233 242 362 396 441 477 1194 1292 1298 2759 2841 2862", "to_the_nearest_spectators_Å": ["H3–I(l) 2.73", "H4–I(l) 2.73", "H2–I(l) 3.38"], "structure_Å": "C1 0.00 0.00 1.66; H2 -0.85 0.61 2.06; H3 -0.11 -1.00 2.13; H4 0.90 0.44 2.13; Mo(s) -1.01 0.71 -0.21; Mo(s) -0.07 -1.85 -0.02; Mo(s) 1.72 0.68 -0.02; I(l) -0.11 -3.73 2.25; I(l) 3.47 1.35 2.25; I(l) -0.13 3.90 2.24"}, "run_times": ["a search for a fragment's layers with the learned potential PET-MAD (74 atoms): 528 s on 16 vCPUs (AMD EPYC).", "anneals by molecular dynamics, and relaxations with a learned potential, and not DFT (71 atoms): 73 s on one shared H100.", "relaxations with a learned potential, and not DFT, 2 runs (71 to 75 atoms): 1 s each on one shared H100.", "rev-vdW-DF2 relaxation of a slab in our DFT code, 7 runs (71 to 75 atoms): 49 to 97 s each on 16 vCPUs (AMD EPYC, Intel Xeon).", "rev-vdW-DF2 single point on a slab in our DFT code, with a search for lower electronic states, 4 runs (71 to 75 atoms): 50 to 342 s each on 16 vCPUs (AMD EPYC, Intel Xeon).", "a search for a fragment's poses with the learned potential PET-MAD (68 atoms): 51 s on 16 vCPUs (AMD EPYC).", "a search for a fragment's poses among spectators with the learned potential PET-MAD (75 atoms): 170 s on 16 vCPUs (AMD EPYC).", "r²SCAN+rVV10 single point on a slab in our DFT code, with a search for lower electronic states, 2 runs (71 to 75 atoms): 153 to 222 s each on 16 vCPUs (AMD EPYC, Intel Xeon).", "optB88-vdW single point on a slab in our DFT code, with a search for lower electronic states, 2 runs (71 to 75 atoms): 46 to 69 s each on 16 vCPUs (AMD EPYC, Intel Xeon).", "RPBE single point on a slab in our DFT code, with a search for lower electronic states, 2 runs (71 to 75 atoms): 42 to 129 s each on 16 vCPUs (AMD EPYC, Intel Xeon).", "rev-vdW-DF2 force constants of an adsorbate by finite differences in our DFT code (75 atoms): 321 s on 16 vCPUs (AMD EPYC)."]}